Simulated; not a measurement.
{"conductor": "Zr (hcp)", "boundary": "(10-16)[1-210] symmetric tilt boundary", "disorientation_deg": 34, "series": ["The resistance of grain boundaries in Zr (hcp): symmetric tilt about [1-210]", "The resistance of the (10-16)[1-210] symmetric tilt boundary in hcp conductors"], "method": "Landauer transmission at zero bias between two semi-infinite perfect crystals, from plane-wave PAW DFT in our DFT code, in r²SCAN, PBEsol and LAK (the meta-GGA of Lebeda, Aschebrock and Kümmel), all on one structure. The junction's potential comes from a slab of 142 atoms, with about 15 Å or more of each crystal, k-points that span 38 Å or more, a Gaussian smearing of 0.1 eV and no search for lower electronic states. Each crystal's potential comes from a bulk run of its own. The plane waves fade out smoothly around 300 eV in r²SCAN, 300 eV in PBEsol and 570 eV in LAK. The conductance per area, G, is averaged over the electrons' energies at 300 K, with the atoms at rest, and is summed over 498 inequivalent k-points in r²SCAN, which the program refined. With G₁ and G₂ the perfect crystals' ballistic conductances, the specific resistance is 1/G − (1/G₁ + 1/G₂)/2, a formula that takes the arriving electrons' directions to be randomised. 1 fΩ m² is 10⁻¹⁵ Ω m². In r²SCAN, PBEsol and LAK we left out the program's second self-consistent run, at 300 K and on refined k-points.", "structure_found_by": "The clean boundary is flat, ordered and at 0 K. 9,578 trials on interatomic potentials, ranked by the learned potential PET-MAD, proposed its forms. r²SCAN relaxed the best in a periodic bicrystal, whose boundaries are about 16 Å apart, and this is the lowest that ended soundly, or the simplest that ties with it. It was then set between two perfect crystals at r²SCAN's lattice, which were held at the offset of that bicrystal's grains, and r²SCAN relaxed the 28 Å between them again, in a slab with about 7 Å or more of each.", "tests": "On 15 ordered grain boundaries in 11 conductors, 25 Å of each crystal in the slab changed the resistance by at most 0.5%. Relaxing a region about 10 Å thicker around each of those boundaries changed its resistance by at most 2%. As a second code, SIESTA with TBtrans repeated 200 of our smaller ordered boundaries in PBEsol, on the same structures and by the same formula. Of those, 95 had a guest, and 183 were drawn at random. It gave no result on 2 more. Our DFT code's whole resistance differed from SIESTA's by a median 1.3%, and by at most 20%.", "lab_check": "This method missed its lab check. As a share of what measured polycrystals show for each boundary crossed, which is itself uncertain by up to twofold, the median resistance of clean coincidence boundaries was about 90% in Al, 20% in Cu and 20% in Ni. Against less certain measurements it was about 50% in Au and 80% in Mo. Aluminium's coherent twin resisted 9 times as much as in its one measurement, in each of two programs. Earlier studies by this method missed too, as real boundaries in bulk metals resisted more than the calculated ones.", "results": {"r²SCAN": {"specific_resistance_fOhm_m2": 2.56, "conductance_per_fOhm_m2": 0.2357, "perfect_crystal's_ballistic_conductance_per_fOhm_m2": 0.593, "percent_of_channels_reflected": 60.3, "program's_estimate_of_the_k_sum's_error_in_the_conductance_percent": 0.8}, "PBEsol": {"specific_resistance_fOhm_m2": 2.46, "conductance_per_fOhm_m2": 0.2483, "perfect_crystal's_ballistic_conductance_per_fOhm_m2": 0.638, "percent_of_channels_reflected": 61.1, "program's_estimate_of_the_k_sum's_error_in_the_conductance_percent": 0.8}, "LAK": {"specific_resistance_fOhm_m2": 2.67, "conductance_per_fOhm_m2": 0.2237, "perfect_crystal's_ballistic_conductance_per_fOhm_m2": 0.556, "percent_of_channels_reflected": 59.8, "program's_estimate_of_the_k_sum's_error_in_the_conductance_percent": 0.7}}, "range_across_methods_as_percent_of_their_mean": 8.3, "resistivity_that_one_such_boundary_across_a_line_every_10_nm_would_add_uOhm_cm": {"r²SCAN": 25.6, "PBEsol": 24.6, "LAK": 26.7}, "copper_calculated_likewise": {"boundary": "Σ5 (210)[001] symmetric tilt boundary", "specific_resistance_fOhm_m2": {"r²SCAN": 0.142, "PBEsol": 0.14, "LAK": 0.146}, "this_boundary's_over_that": {"r²SCAN": 18, "PBEsol": 18, "LAK": 18}}, "the_boundary": {"about": "In r²SCAN, for the clean boundary in the periodic bicrystal. A bond joins atoms within 3.9 Å. An atom is disturbed if its neighbours lie, as a root mean square, over a tenth of the shortest bond from their places in either grain.", "lattice_constants_A": [3.245, 3.245, 5.154], "energy_J_m2": 0.725, "excess_volume_A3_per_A2": 0.1, "repeat's_area_A2": 57.2, "the_boundary's_plane_is": "no mirror or glide plane", "disturbed_atoms_per_nm2": 24.5, "net_bonds_missing_per_nm2": 7.0, "shortest_distances_A": {"bicrystal": {"Zr–Zr": 2.87}, "bulk": {"Zr–Zr": 3.19}}}, "its_electrons": {"method": "r²SCAN", "percent_reflected_at_0.15_eV_below_the_Fermi_level_at_it_and_0.15_eV_above": [61, 60, 62]}, "structure": {"repeat_in_the_plane_A": [[3.2451, 0.0, 0.0], [0.0, 17.632, 0.0]], "lower_crystal": {"fills_the_heights_below_A": 1.683, "vectors_A": [[-3.2451, 0.0, 0.0], [0.0, -17.632, 0.0], [1.6225, 2.6876, 0.8215]], "atoms_A": [["Zr", -0.145, -1.204, 10.172], ["Zr", 1.478, 0.445, 7.981]]}, "atoms_between_A": [["Zr", 3.097, 7.184, 1.949], ["Zr", 3.096, 16.885, 2.247], ["Zr", 1.474, 9.868, 2.796], ["Zr", 1.473, 1.943, 3.064], ["Zr", 3.094, 12.556, 3.6], ["Zr", 3.096, 4.632, 3.871], ["Zr", 1.464, 15.235, 4.456], ["Zr", 1.47, 7.334, 4.69], ["Zr", 3.09, 0.285, 5.257], ["Zr", 3.095, 10.011, 5.536], ["Zr", 1.467, 2.977, 6.062], ["Zr", 1.474, 12.71, 6.327], ["Zr", 3.09, 5.68, 6.855], ["Zr", 3.077, 15.366, 7.209], ["Zr", 1.464, 8.363, 7.752], ["Zr", 1.463, 0.425, 7.992], ["Zr", 3.096, 11.069, 8.489], ["Zr", 3.085, 3.114, 8.785], ["Zr", 1.423, 13.75, 9.444], ["Zr", 1.464, 5.844, 9.582], ["Zr", 3.076, 16.404, 10.218], ["Zr", 3.085, 8.423, 10.503], ["Zr", 1.466, 1.458, 11.001], ["Zr", 1.488, 11.265, 11.193], ["Zr", 3.084, 4.168, 11.7], ["Zr", 2.969, 13.811, 12.27], ["Zr", 1.437, 6.789, 12.919], ["Zr", 1.441, 16.51, 12.953], ["Zr", 3.134, 9.542, 13.164], ["Zr", 3.097, 1.598, 13.698], ["Zr", 1.455, 4.157, 14.286], ["Zr", 1.149, 11.982, 14.467], ["Zr", 3.18, 14.899, 15.276], ["Zr", 1.714, 8.803, 15.57], ["Zr", 1.529, 17.622, 15.823], ["Zr", 0.063, 6.08, 16.117], ["Zr", 2.093, 3.166, 16.927], ["Zr", 1.79, 12.974, 17.106], ["Zr", 0.148, 10.415, 17.693], ["Zr", 0.109, 0.727, 18.229], ["Zr", 1.804, 7.695, 18.44], ["Zr", 1.806, 15.607, 18.473], ["Zr", 0.274, 4.996, 19.124], ["Zr", 0.162, 12.987, 19.692], ["Zr", 1.756, 2.451, 20.2], ["Zr", 1.78, 10.276, 20.391], ["Zr", 0.16, 17.24, 20.889], ["Zr", 0.169, 7.59, 21.174], ["Zr", 1.781, 14.663, 21.811], ["Zr", 1.822, 4.937, 21.949], ["Zr", 0.161, 11.933, 22.607], ["Zr", 0.147, 2.256, 22.904], ["Zr", 1.782, 9.244, 23.4], ["Zr", 1.78, 17.183, 23.64], ["Zr", 0.168, 6.554, 24.183], ["Zr", 0.155, 14.5, 24.537], ["Zr", 1.771, 3.898, 25.065], ["Zr", 1.778, 11.797, 25.33], ["Zr", 0.15, 1.199, 25.856], ["Zr", 0.155, 9.106, 26.135], ["Zr", 1.774, 16.154, 26.702], ["Zr", 1.78, 6.423, 26.936], ["Zr", 0.149, 13.452, 27.521], ["Zr", 0.15, 3.744, 27.793], ["Zr", 1.772, 10.763, 28.328], ["Zr", 1.771, 1.057, 28.596], ["Zr", 0.149, 8.074, 29.145], ["Zr", 0.147, 16.005, 29.443]], "upper_crystal": {"fills_the_heights_above_A": 29.709, "vectors_A": [[3.2451, 0.0, 0.0], [0.0, 17.632, 0.0], [-1.6225, -2.6876, 0.8215]], "atoms_A": [["Zr", 3.39, 18.836, 25.875], ["Zr", 1.767, 17.187, 23.685]]}}, "notes_on_the_results": {"doubts": ["An atom moved by 0.2 Å in the last relaxation, so this form differs from the bicrystal's."]}, "run_times": ["r²SCAN relaxation between two leads, in our DFT code (102 atoms): 35 s on one H100.", "r²SCAN transmission in our DFT code (142 atoms): 126 s on one H100.", "PBEsol transmission in our DFT code (142 atoms): 136 s on one H100.", "LAK transmission in our DFT code (142 atoms): 245 s on one H100."]}